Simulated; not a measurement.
{"formula": "MnAsO4·H2O", "space_group": "C2/c", "property": "electric field gradients and quadrupole couplings", "method": {"name": "r²SCAN+U (U = 1.7 eV on Mn)", "program": "dft", "known_error": "In our tests on 74 crystals, none a known magnet or with a U, 83 quadrupole couplings lay typically 10% from the measured ones, but small ones can be far off, and in four salts with nearly degenerate d orbitals Fe's Mössbauer splittings were mostly 1.6 to 3 times too large."}, "notes": ["The gradients are for atoms at rest. Vzz is the tensor's principal value of largest size. A coupling is the size of eQVzz/h, for the isotope's tabulated quadrupole moment Q (Stone, IAEA, INDC(NDS)-0833, 2021). A site's number counts its element's sites in the structure's order.", "The gradients are those of the magnetic state, whose order, uneven filling of the orbitals or slight distortion can give a site a gradient or an asymmetry that the structure's symmetry forbids. Where it makes a site's atoms differ, the largest is given. An NQR line leaves out the hyperfine field of that order, which would split it.", "Our tests had no ²H. Where water or a CH₃, NH₃ or NH₄ group turns, a measured coupling is an average, and can be far smaller.", "The remaining notes are on the crystal's structure and ground state.", "In our tests on oxides, the gap in r²SCAN with a U missed measured ones by 0.5 eV on average, and was about as often too wide as too narrow.", "r²SCAN+U can choose the wrong magnetic order, or give one to a crystal that really has none."], "caution": "Some of these results are doubtful; see the notes after them.", "values": {"sites": {"Mn": {"Vzz_1e21_V_per_m2": -0.85, "asymmetry": 0.43, "isotope": "55Mn", "quadrupole_coupling_size_MHz": 6.81, "highest_NQR_line_MHz": 1.98}, "H": {"Vzz_1e21_V_per_m2": 3.09, "asymmetry": 0.09, "isotope": "2H", "quadrupole_coupling_size_MHz": 0.214, "highest_NQR_line_MHz": 0.165}, "As": {"Vzz_1e21_V_per_m2": -1.92, "asymmetry": 0.53, "Vzz_axis": "at 37° to its shortest bond (to O)", "isotope": "75As", "quadrupole_coupling_size_MHz": 14.4, "highest_NQR_line_MHz": 7.54}, "O1": {"Vzz_1e21_V_per_m2": -10.1, "asymmetry": 0.97, "isotope": "17O", "quadrupole_coupling_size_MHz": 6.24, "highest_NQR_line_MHz": 1.66}, "O2": {"Vzz_1e21_V_per_m2": 13.7, "asymmetry": 0.43, "isotope": "17O", "quadrupole_coupling_size_MHz": 8.45, "highest_NQR_line_MHz": 2.45}, "O3": {"Vzz_1e21_V_per_m2": 12.8, "asymmetry": 0.57, "isotope": "17O", "quadrupole_coupling_size_MHz": 7.9, "highest_NQR_line_MHz": 2.24}}}, "structure": {"cell": {"a": 6.995, "b": 7.906, "c": 7.485, "beta": 111.78}, "sites": [["Mn", "4c", 0.25, 0.25, 0], ["H", "8f", 0.0827, 0.0324, 0.7004], ["As", "4e", 0, 0.4303, 0.25], ["O", "4e", 0, 0.8932, 0.25], ["O", "8f", 0.0278, 0.3089, 0.077], ["O", "8f", 0.2154, 0.4505, 0.8462]], "relaxed_in": "r²SCAN+U (U = 1.7 eV on Mn)", "starting_structure": "a calculated one from the Materials Project"}, "ground_state": {"method": "r²SCAN+U", "program": "dft", "energy_above_hull_meV_per_atom": 0, "magnetic_order": "antiferromagnetic"}, "notes_on_the_results": {"notes": ["By Löwdin's projections, As's p orbital along the axis of Vzz holds 0.66 electrons, and the two across it 0.65 each on average. These counts move charge from anions to cations, so they compare only between sites with like neighbours, and to about 0.03 electron. In our tests an imbalance of under 0.2 electron followed the gradient poorly.", "Where the asymmetry is near 1, Vzz's sign and axis say little.", "The remaining notes are on the crystal's structure and ground state.", "The electrons with a U may settle in several states, and this is the lowest that a search found in this cell."]}, "run_times": {"this_property": ["r²SCAN+U single point with electric field gradients (36 atoms, 120 k-points, spin-polarised): 26 s on 16 vCPUs (AMD EPYC).", "r²SCAN+U single point (36 atoms, 120 k-points, spin-polarised): 32 s on 16 vCPUs (AMD EPYC).", "Together these used 15 vCPU-minutes."]}}